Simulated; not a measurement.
{"formula": "Sr2NiRh3Sb4", "space_group": "P-4m2", "property": "Bader charges", "method": {"name": "r²SCAN, with Bader's analysis of the density", "program": "our DFT code", "known_error": "In our tests on over 100 crystals, our DFT code's and VASP's mean charges of an element differed by 0.01 e in the median, and by about 0.3 e at most, in perchlorates, where our DFT code's match a calculation with all the electrons."}, "notes": ["Sites are numbered by element in the order of the structure's list, and are given only where an element's atoms differ by 0.05 e or more.", "A Bader charge is not an oxidation state: in a salt it's usually smaller, and in an alloy it also counts how the atoms share the space.", "Our own script averages the atoms' charges, and gives any maximum of the density on a bond between two like atoms of a non-metal or metalloid to those atoms.", "Electrons between the atoms, as in an electride, count as an atom's unless the density has a maximum there.", "The values leave out spin–orbit coupling."], "structure": {"cell": {"a": 4.599, "c": 10.366}, "sites": [["Sr", "2g", 0, 0.5, 0.2452], ["Ni", "1a", 0, 0, 0], ["Rh", "1b", 0.5, 0.5, 0], ["Rh", "2g", 0, 0.5, 0.6231], ["Sb", "1c", 0.5, 0.5, 0.5], ["Sb", "1d", 0, 0, 0.5], ["Sb", "2g", 0, 0.5, 0.8789]], "relaxed_in": "r²SCAN", "starting_structure": "a calculated one from the Alexandria database"}, "values": {"mean_charges_e": {"Sr": 1.41, "Ni": -0.21, "Rh": -0.83, "Sb": -0.03}, "charges_of_unlike_sites_e": {"Rh1": -0.72, "Rh2": -0.88, "Sb1": 0.11, "Sb2": 0.12, "Sb3": -0.18}, "mean_basin_volumes_Å3": {"Sr": 18.7, "Ni": 16.6, "Rh": 22.3, "Sb": 24.6}}, "ground_state": {"method": "r²SCAN", "program": "our DFT code", "energy_above_hull_meV_per_atom": 23, "magnetic_order": "none"}, "run_times": {"this_property": ["Our DFT code, r²SCAN single point with Bader charges (10 atoms, 384 k-points): 50 s on 4 vCPUs (AMD EPYC)."]}}